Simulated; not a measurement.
{"formula": "Ba3Mg2Al7", "space_group": "R-3m", "property": "relaxed structure and formation energy", "method": {"name": "r²SCAN", "program": "dft", "known_error": "On alloys and other crystals with few anions or none in our tests, it missed measured formation enthalpies by 0.05 eV per atom and volumes by 1.5% on average. Its competing phases and elements may have used any of our builds. Put on one zero, their energies agreed within 0.13 meV per atom in nine of ten, but about one magnetic run in fifty ended in another state."}, "notes": ["A learned potential took the relaxation's first steps, and DFT finished it. No distortion of lower symmetry was looked for, except any that an order of spins or orbitals brings, so the crystal may be unstable against one.", "The hull is built from a list of measured and predicted phases of these elements, in the same method. Most of those were relaxed by a learned potential and then loosely by DFT, which in a few left the potential's cell as it was.", "The states at the Fermi level are averaged over about 0.1 eV.", "A label such as Ba1 counts that element's sites, in the structure's order.", "The formation energy is relative to bcc Ba, hcp Mg and fcc Al.", "Our list of phases has no other structure of this formula, so none was compared."], "values": {"formation_energy_eV_per_atom": -0.209, "energy_above_hull_meV_per_atom": 40, "cohesive_energy_eV_per_atom": 3.1, "band_gap_eV": 0.0, "states_at_fermi_level_per_eV_per_atom": 0.43, "unenhanced_sommerfeld_coefficient_mJ_per_K2_per_mol_of_atoms": 1.01, "density_g_per_cm3": 3.62, "volume_Å3_per_atom": 24.85, "magnetic_order": "none", "dimensions_of_bonding": 3, "is_polar": false, "nearest_neighbours_Å": {"Mg–Al": 2.91, "Al–Al": 2.96, "Ba–Al": 3.46, "Ba–Mg": 3.48}, "neighbours": {"Ba1": "6 Mg at 3.48 Å, 12 Al at 3.82 Å and 2 Ba at 4.06 Å", "Ba2": "12 Al (6 at 3.46, 3 at 3.53 and 3 at 3.54 Å) and 4 Ba (3 at 3.74 and 1 at 4.06 Å)", "Mg": "6 Al (3 at 2.91 and 3 at 2.94 Å), 3 Ba at 3.48 Å and 3 Mg at 3.48 Å", "Al1": "6 Al at 2.96 Å and 6 Ba at 3.54 Å [icosahedron]", "Al2": "2 Mg at 2.91 and 2.94 Å, 5 Al (1 at 2.96, 2 at 2.99 and 2 at 3.03 Å) and 5 Ba (2 at 3.46, 1 at 3.53 and 2 at 3.82 Å) [icosahedron]"}, "lowest_mixture_of_other_formulas": [{"formula": "Ba21Al40", "space_group": "P31m", "share_of_atoms": 0.469, "formation_energy_eV_per_atom": -0.298, "structure_is_from": "the Materials Project"}, {"formula": "BaAl4", "space_group": "I4/mmm", "share_of_atoms": 0.345, "formation_energy_eV_per_atom": -0.28, "structure_is_from": "the Materials Project"}, {"formula": "Ba2Mg17", "space_group": "R-3m", "share_of_atoms": 0.186, "formation_energy_eV_per_atom": -0.068, "structure_is_from": "the Materials Project"}], "energy_above_that_mixture_meV_per_atom": 40}, "structure": {"cell": {"a": 6.024, "c": 28.465}, "sites": [["Ba", "3a", 0, 0, 0], ["Ba", "6c", 0, 0, 0.1427], ["Mg", "6c", 0, 0, 0.3342], ["Al", "3b", 0, 0, 0.5], ["Al", "18h", 0.1656, 0.8344, 0.2507]], "relaxed_in": "r²SCAN", "before_relaxation": {"source": "a calculated one from the Alexandria database", "space_group": "R-3m", "cell": {"a": 6.026, "c": 28.687}, "sites": [["Ba", "3a", 0, 0, 0], ["Ba", "6c", 0, 0, 0.1428], ["Mg", "6c", 0, 0, 0.3343], ["Al", "3b", 0, 0, 0.5], ["Al", "18h", 0.1649, 0.8351, 0.2505]]}}, "notes_on_the_results": {"notes": ["The relaxed crystal is itself among the listed phases, one from Alexandria.", "No moments survive from a start with parallel spins."]}, "run_times": {"relaxation_and_ground_state": ["The learned potential PET-MAD, first guess at the structure, which DFT may not use (12 atoms): 12 s on 4 vCPUs (AMD EPYC).", "r²SCAN single point, 4 runs (12 atoms): from 7 s (108 k-points, light settings) to 19 s (320 k-points) on 4 vCPUs (AMD EPYC), summing to 51 s.", "r²SCAN relaxation (12 atoms, 196 k-points, 4 steps): 7 s on 16 vCPUs (AMD EPYC).", "r²SCAN single point with band energies (12 atoms, 196 k-points, bands at 98 k-points): 10 s on 16 vCPUs (AMD EPYC).", "Together these used 8.7 vCPU-minutes."]}}